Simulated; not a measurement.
{"material": "amorphous SiO₂/largely crystalline HfO₂ with an oxide layer of 75% Pr and 25% Sc", "family": "dipole layers between amorphous silica and largely crystalline hafnia", "design": {"dopant": "Pr", "codopant": "Sc", "share": 25}, "added_cations_1e14_per_cm2": {"Pr": 5.44, "Sc": 1.81}, "method": "Learned potentials made this structure. NEP89 quenched the two films, and PET-MAD relaxed them, and then, with every mass set to 25 u, melted the middle of the stack at 5000 K, held it at 3200 K for 4.5 ps, cooled it to 1400 K in 9 ps and then to 100 K, and relaxed it. r²SCAN in our DFT code at 500 eV (PAW, Γ point, dipole correction) then relaxed it for up to 12 steps, towards 0.12 eV/Å. Atoms tagged 0 stayed where the potentials put them, and those tagged 2 moved as one body. The undoped stacks' and crystalline oxides' values were calculated beforehand in our DFT code, with the same PAW files. A threshold shift is the vacuum step of a blank, which is the same stack with a layer of HfO₂, less this stack's. The learned potential is poor for open 4f shells, so it melted La in place of Pr, and only the DFT relaxation tells the two apart. There Pr is trivalent, with its 4f electrons held in the core, so their levels are left out of the gap.", "check_against_measurements": "This method missed its check: for six elements, differences between mean shifts were 0.32 V off, where 0.25 was allowed and predicting no change gives 0.44. That supports a large change's direction, and not its size. The other quantities are unchecked. No measured shift was compared for Pr. Measured with Sc alone, in other stacks: −0.05 V for a whole film of its oxide, with fixed charge taken out (Adachi et al., ECS Transactions 11(4), 157, 2007).", "limits": "There is no silicon channel, gate metal or fixed charge, and the layer was put at the interface by hand. The potentials have no explicit long-range electrostatics. PET-MAD's energies favour large dipoles more than r²SCAN's do, so it probably exaggerates differences between layers. The slab's free faces can set its gap. The melt's height is fixed by an assumed volume for each oxide, which the added thickness mostly repeats.", "note": "This is one small glass. Its step scatters from glass to glass by 0.6 to 1.2 V, depending on the layer, so only the mean of many is a prediction. A state's shares are as our DFT code divides it among the atoms, and another division would give other shares.", "caution": "Some of these results are doubtful; see the notes after them.", "zero_of_the_shifts": "The blank only adds HfO₂ to HfO₂, which should shift nothing, yet its vacuum step lies 0.26 ± 0.05 V from that of the stack with no layer, for an unknown cause. So the zero of these shifts is unsure by about that much, and those from the blank were mostly more negative than the measured ones.", "threshold_shift_of_all_cells_V": {"mean": -0.651, "standard_error": 0.072, "cells": 128, "mean_from_the_stack_with_no_layer": -0.387}, "r2SCAN": {"vacuum_step_hafnia_less_silica_eV": -1.346, "slab_gap_eV": 4.306, "highest_filled_state_shares": {"O": 0.95, "Si": 0.04, "Hf": 0.0, "Sc": 0.0, "Pr": 0.01}, "lowest_empty_state_shares": {"O": 0.39, "Si": 0.0, "Hf": 0.61, "Sc": 0.0, "Pr": 0.0}, "threshold_shift_V": -0.225, "largest_force_left_eV_per_angstrom": 0.062, "dopants": {"Pr": {"effective_coordination_number": 5.83, "oxygen_bond_angstrom": 2.437, "share_of_its_oxygens_on_Si": 0.41, "share_of_its_oxygens_on_Hf": 0.59}, "Sc": {"effective_coordination_number": 4.1, "oxygen_bond_angstrom": 2.004, "share_of_its_oxygens_on_Si": 0.62, "share_of_its_oxygens_on_Hf": 0.25}}, "Si_O_Si_bridges": 42, "oxygens_on_one_Si": 12, "O_O_bonds": 0}, "structure_from_the_learned_potentials": {"cell_angstrom": [10.5, 10.5, 29.0], "elements": "O Si Si O O Si Si O O Si O O O O O O Si Si O O O O O Si O O O O O Si O O Si Si Si O O O O O Si O Si O O Si O Si O O O O O O Si Si Si O Si O Si O O O O O Si Si Si O O O O O O O Hf O O Hf Hf O Hf O Hf O O Hf O O O Hf O O Hf O Hf O O Hf O O O O Hf O O O Hf Hf O O O Hf O Hf O Hf O O O Hf O Hf O Hf O O O Hf O O Hf O O Hf O Hf O O O Hf O O Sc Pr Pr O O O Pr O O O O O Pr Pr O O Pr O Sc O", "tags": "01110110100100100000110011110000010110001101001101000110001101001101100012212112121121211212222111121122221221122221211121122112121112212211212211111111111111111111", "positions_angstrom": [[3.617, 1.126, 7.254], [1.26, 1.298, 10.669], [7.278, 0.622, 11.57], [7.819, 0.935, 10.042], [2.63, 7.328, 5.427], [6.875, 4.7, 10.721], [4.904, 9.238, 12.162], [6.095, 4.151, 5.664], [0.448, 5.142, 12.968], [1.507, 3.139, 6.05], [9.418, 0.23, 5.881], [2.141, 8.339, 9.908], [2.141, 4.634, 5.811], [0.182, 6.115, 5.873], [6.239, 3.305, 10.076], [10.441, 2.784, 5.718], [6.279, 2.517, 5.855], [1.749, 6.162, 6.203], [7.219, 9.412, 6.733], [8.988, 1.961, 7.804], [4.543, 2.857, 12.33], [1.249, 2.371, 11.886], [2.459, 2.173, 5.153], [8.832, 9.543, 6.834], [7.574, 6.989, 13.938], [4.926, 8.017, 11.11], [8.963, 7.45, 10.962], [2.728, 5.49, 11.7], [9.32, 8.074, 6.438], [2.61, 7.685, 8.523], [4.846, 8.746, 6.194], [6.202, 2.205, 7.454], [6.778, 5.261, 6.655], [1.238, 6.039, 11.844], [9.443, 6.507, 6.809], [10.366, 1.476, 9.872], [6.734, 4.448, 12.326], [1.699, 2.822, 7.645], [9.465, 6.393, 8.441], [7.808, 2.2, 5.403], [2.0, 8.939, 11.396], [6.097, 6.011, 10.239], [3.26, 8.761, 5.971], [0.442, 5.803, 10.45], [5.09, 1.649, 5.138], [9.194, 1.832, 6.179], [2.584, 1.598, 9.714], [5.974, 3.118, 12.981], [9.324, 9.931, 8.332], [8.482, 4.865, 10.45], [3.969, 6.852, 8.837], [2.619, 8.9, 7.448], [6.53, 4.688, 8.155], [1.233, 7.712, 12.22], [8.364, 6.03, 14.964], [3.077, 2.262, 8.281], [6.088, 8.315, 7.1], [6.265, 6.781, 6.61], [9.415, 6.221, 10.062], [1.086, 10.274, 11.268], [3.602, 1.123, 5.623], [7.462, 6.153, 16.305], [8.343, 5.433, 6.31], [1.749, 6.509, 7.811], [7.124, 2.005, 12.49], [5.815, 10.432, 11.509], [5.746, 3.326, 8.532], [9.101, 0.906, 9.039], [5.262, 7.284, 9.742], [5.972, 8.356, 8.733], [3.092, 10.142, 5.12], [4.138, 3.494, 8.381], [8.732, 4.49, 14.656], [0.244, 7.892, 21.856], [0.292, 9.643, 23.811], [9.455, 9.667, 19.673], [1.658, 9.642, 22.336], [4.51, 2.32, 19.355], [0.186, 9.393, 14.932], [6.907, 2.635, 22.354], [10.466, 7.836, 19.77], [5.496, 0.89, 21.866], [8.232, 9.644, 17.793], [3.862, 7.618, 18.765], [9.499, 4.386, 23.446], [9.785, 0.542, 17.474], [8.351, 9.639, 23.876], [0.058, 4.475, 19.598], [4.199, 5.605, 16.599], [8.018, 4.385, 22.068], [2.722, 3.985, 14.362], [6.907, 6.136, 22.354], [3.094, 9.64, 23.87], [8.353, 6.139, 23.876], [1.658, 2.641, 22.333], [6.796, 7.974, 18.188], [5.551, 8.081, 19.74], [1.454, 4.389, 18.02], [9.424, 7.835, 17.773], [6.91, 9.637, 22.35], [1.462, 9.58, 20.204], [6.782, 9.613, 20.287], [5.537, 2.635, 23.827], [5.491, 4.384, 21.868], [1.657, 6.142, 22.336], [2.773, 7.892, 22.052], [6.422, 6.153, 20.076], [8.021, 7.887, 22.063], [9.497, 7.888, 23.446], [5.574, 4.19, 19.75], [3.747, 4.675, 19.128], [5.493, 7.881, 21.867], [8.352, 2.635, 23.88], [9.499, 0.888, 23.445], [5.538, 6.133, 23.827], [2.672, 9.448, 18.565], [0.241, 4.39, 21.855], [5.897, 0.897, 19.726], [6.785, 4.355, 18.187], [2.27, 9.393, 16.616], [0.294, 2.641, 23.812], [2.748, 2.825, 18.588], [6.814, 2.645, 20.304], [4.24, 4.389, 23.448], [5.536, 9.637, 23.817], [2.798, 6.084, 17.947], [1.368, 7.811, 18.317], [2.775, 0.889, 22.05], [9.548, 2.593, 19.298], [4.24, 7.888, 23.448], [1.331, 6.089, 20.174], [4.487, 9.973, 19.244], [0.089, 0.882, 19.573], [2.771, 4.394, 22.052], [0.293, 6.139, 23.813], [0.512, 8.03, 16.349], [0.246, 0.895, 21.854], [4.241, 0.888, 23.447], [1.801, 0.917, 18.374], [1.421, 2.743, 20.193], [8.024, 0.888, 22.06], [7.901, 6.101, 18.3], [3.094, 2.64, 23.863], [3.094, 6.142, 23.868], [4.235, 3.884, 15.604], [9.465, 3.152, 12.845], [5.969, 7.942, 15.541], [3.288, 9.55, 12.157], [3.148, 2.555, 16.66], [9.246, 6.171, 19.892], [9.263, 8.445, 13.056], [10.363, 2.451, 14.849], [7.056, 0.821, 18.103], [8.456, 10.385, 12.347], [9.414, 4.761, 17.778], [5.879, 3.267, 14.585], [8.33, 2.728, 17.26], [1.19, 0.801, 15.775], [7.642, 9.341, 15.969], [1.787, 6.53, 16.172], [0.7, 4.656, 15.422], [9.844, 6.742, 15.184], [2.79, 3.67, 12.435], [5.372, 8.902, 13.636]]}, "structure_after_r2SCAN": {"cell_angstrom": [10.5, 10.5, 29.0], "elements": "O Si Si O O Si Si O O Si O O O O O O Si Si O O O O O Si O O O O O Si O O Si Si Si O O O O O Si O Si O O Si O Si O O O O O O Si Si Si O Si O Si O O O O O Si Si Si O O O O O O O Hf O O Hf Hf O Hf O Hf O O Hf O O O Hf O O Hf O Hf O O Hf O O O O Hf O O O Hf Hf O O O Hf O Hf O Hf O O O Hf O Hf O Hf O O O Hf O O Hf O O Hf O Hf O O O Hf O O Sc Pr Pr O O O Pr O O O O O Pr Pr O O Pr O Sc O", "tags": "01110110100100100000110011110000010110001101001101000110001101001101100012212112121121211212222111121122221221122221211121122112121112212211212211111111111111111111", "positions_angstrom": [[3.617, 1.126, 7.254], [1.284, 1.176, 10.647], [7.368, 0.666, 11.529], [7.788, 0.913, 9.965], [2.63, 7.328, 5.427], [6.903, 4.747, 10.696], [4.936, 9.226, 12.176], [6.095, 4.151, 5.664], [0.763, 4.839, 12.747], [1.507, 3.139, 6.05], [9.418, 0.23, 5.881], [2.162, 8.333, 9.9], [2.141, 4.634, 5.811], [0.182, 6.115, 5.873], [6.252, 3.337, 10.071], [10.441, 2.784, 5.718], [6.279, 2.517, 5.855], [1.749, 6.162, 6.203], [7.219, 9.412, 6.733], [8.988, 1.961, 7.804], [4.598, 2.834, 12.475], [1.339, 2.183, 11.914], [2.459, 2.173, 5.153], [8.832, 9.543, 6.834], [7.716, 6.942, 13.585], [4.946, 8.019, 11.111], [9.106, 7.497, 10.948], [2.905, 5.429, 11.518], [9.32, 8.074, 6.438], [2.61, 7.685, 8.523], [4.846, 8.746, 6.194], [6.202, 2.205, 7.454], [6.778, 5.261, 6.655], [1.402, 5.947, 11.713], [9.443, 6.507, 6.809], [10.357, 1.447, 9.915], [6.636, 4.561, 12.283], [1.699, 2.822, 7.645], [9.465, 6.393, 8.441], [7.808, 2.2, 5.403], [2.05, 8.875, 11.404], [6.164, 6.06, 10.178], [3.26, 8.761, 5.971], [0.516, 5.793, 10.371], [5.09, 1.649, 5.138], [9.194, 1.832, 6.179], [2.583, 1.537, 9.69], [6.094, 3.155, 12.922], [9.324, 9.931, 8.332], [8.522, 4.891, 10.469], [3.969, 6.852, 8.837], [2.619, 8.9, 7.448], [6.53, 4.688, 8.155], [1.376, 7.588, 12.207], [8.61, 5.986, 14.514], [3.077, 2.262, 8.281], [6.088, 8.315, 7.1], [6.265, 6.781, 6.61], [9.477, 6.238, 10.063], [1.063, 10.161, 11.24], [3.602, 1.123, 5.623], [7.806, 6.014, 15.916], [8.343, 5.433, 6.31], [1.749, 6.509, 7.811], [7.223, 2.12, 12.304], [5.96, 10.383, 11.61], [5.746, 3.326, 8.532], [9.106, 0.899, 9.024], [5.261, 7.291, 9.734], [5.972, 8.356, 8.733], [3.092, 10.142, 5.12], [4.138, 3.494, 8.381], [8.954, 4.449, 14.202], [0.653, 7.729, 21.392], [0.701, 9.48, 23.346], [9.841, 9.491, 19.253], [2.067, 9.478, 21.872], [4.894, 2.174, 19.057], [0.571, 9.388, 14.526], [7.316, 2.471, 21.89], [10.852, 7.69, 19.313], [5.905, 0.726, 21.402], [8.617, 9.468, 17.282], [4.249, 7.485, 18.296], [9.908, 4.222, 22.982], [10.198, 0.332, 17.062], [8.76, 9.476, 23.412], [0.458, 4.297, 19.132], [4.56, 5.608, 16.121], [8.427, 4.221, 21.603], [2.738, 3.705, 14.315], [7.316, 5.972, 21.89], [3.503, 9.476, 23.406], [8.762, 5.976, 23.412], [2.067, 2.477, 21.869], [7.166, 7.83, 17.724], [5.933, 7.935, 19.283], [1.861, 4.194, 17.542], [9.822, 7.682, 17.333], [7.319, 9.473, 21.886], [1.87, 9.429, 19.756], [7.168, 9.455, 19.83], [5.946, 2.472, 23.362], [5.9, 4.221, 21.404], [2.066, 5.978, 21.872], [3.182, 7.728, 21.588], [6.834, 6.005, 19.617], [8.43, 7.723, 21.598], [9.906, 7.724, 22.982], [5.99, 4.022, 19.293], [4.189, 4.519, 18.576], [5.902, 7.717, 21.403], [8.761, 2.471, 23.415], [9.908, 0.725, 22.981], [5.947, 5.97, 23.362], [3.07, 9.323, 18.111], [0.65, 4.227, 21.39], [6.312, 0.741, 19.258], [7.202, 4.18, 17.746], [2.636, 9.28, 16.178], [0.703, 2.477, 23.347], [3.176, 2.666, 18.208], [7.244, 2.477, 19.838], [4.649, 4.225, 22.984], [5.945, 9.474, 23.353], [3.133, 5.966, 17.51], [1.758, 7.7, 17.867], [3.184, 0.726, 21.586], [9.966, 2.433, 18.822], [4.649, 7.724, 22.984], [1.77, 5.915, 19.671], [4.911, 9.826, 18.731], [0.465, 0.703, 19.132], [3.18, 4.23, 21.588], [0.702, 5.976, 23.348], [0.901, 7.969, 15.898], [0.655, 0.731, 21.39], [4.65, 0.724, 22.982], [2.174, 0.772, 17.942], [1.813, 2.587, 19.758], [8.433, 0.724, 21.595], [8.293, 5.925, 17.872], [3.504, 2.477, 23.398], [3.504, 5.979, 23.403], [4.458, 3.752, 15.302], [9.621, 2.854, 12.679], [6.176, 7.655, 15.315], [3.33, 9.601, 12.087], [3.672, 2.257, 16.35], [9.666, 5.998, 19.446], [9.362, 8.602, 13.009], [10.364, 2.308, 14.867], [7.445, 0.648, 17.612], [8.68, 10.668, 12.303], [9.823, 4.616, 17.302], [6.218, 3.196, 14.528], [8.73, 2.508, 16.759], [1.597, 0.785, 15.457], [8.087, 9.137, 15.464], [2.078, 6.403, 15.754], [0.772, 4.594, 15.193], [10.082, 6.74, 14.704], [2.8, 3.628, 12.363], [5.294, 8.859, 13.664]]}, "notes_on_the_results": {"known_limit": "Where our DFT code holds a lanthanide's 4f shell in the core, it uses pslibrary's PAW files with an added f projector. That projector was set by agreement with VASP, so a repeat in VASP isn't wholly independent. "}, "run_times": ["melt and quench of 2 cells with the learned potential PET-MAD, 64 runs (164 atoms): 2,229 to 6,141 s each on 4 vCPUs (AMD EPYC, Intel Xeon).", "r²SCAN relaxation in our DFT code, 128 runs (164 atoms): 141 to 1,591 s each on 16 vCPUs (AMD EPYC, Intel Xeon).", "HSE06 single point in our DFT code, 4 runs (164 atoms): 401 to 1,098 s each on 16 vCPUs (AMD EPYC, Intel Xeon)."]}